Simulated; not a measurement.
{"formula": "UVO5", "space_group": "Pbcm", "property": "relaxed structure and formation energy", "method": {"name": "r²SCAN+U (U = 1 eV on uranium and 1 eV on V)", "program": "dft", "known_error": "On oxides and halides of Ce and uranium in our tests, it missed measured formation enthalpies by 0.04 eV per atom on average."}, "notes": ["The values with spin–orbit coupling rest on a further run, with no atom moved and the spins started along c. All the others leave it out.", "The hull is built from a list of measured and predicted phases of these elements, in the same method. Most of those were relaxed by a learned potential and then loosely by DFT, which in a few left the potential's cell as it was.", "The energies of the metals with a U, and of O₂, F₂ and Cl₂, each have a shift that is fitted to measured formation enthalpies.", "A label such as O1 counts that element's sites, in the structure's order.", "The formation energy is relative to uranium's fitted energy, V's fitted energy and O₂'s fitted energy.", "The moments on uranium are the spins alone, without the orbital moment, which opposes the spin and is usually as large or larger. The real moments on uranium, and their order, may be quite different, or they may vanish.", "Uranium has no stable isotope, so this crystal is radioactive.", "Its gap is called direct or indirect in the zone of the magnetic cell, which is twice as large as the crystal's primitive cell and folds its bands.", "The formation energy isn't corrected for spin–orbit coupling.", "In our tests on UO₂, CeO₂ and CeF₃, the gap in r²SCAN+U was about 1 to 3 eV too narrow (against the measured gaps in Chen and Kaltsoyannis, J. Phys. Chem. C 126, 11426, 2022; Lukens et al., Chemical Science, 2023; and Itoh et al., Journal of Luminescence, 2009).", "With spin–orbit coupling a gap in r²SCAN+U is usually too narrow, so it needn't be nearer the real one than the gap without.", "r²SCAN+U can choose the wrong magnetic order, or give one to a crystal that really has none."], "caution": "Some of these results are doubtful; see the notes after them.", "structure": {"cell": {"a": 4.14, "b": 12.382, "c": 7.207}, "sites": [["U", "4d", -0.0139, 0.026, 0.25], ["V", "4c", 0.1173, 0.25, 0], ["O", "4c", 0.4995, 0.25, 0], ["O", "4d", -0.025, 0.7171, 0.25], ["O", "4d", 0.513, 0.526, 0.25], ["O", "8e", -0.0176, 0.6037, 0.541]], "relaxed_in": "r²SCAN+U (U = 1 eV on uranium and 1 eV on V)", "before_relaxation": {"source": "a measured one from the Crystallography Open Database", "space_group": "Pbcm", "cell": {"a": 4.123, "b": 12.364, "c": 7.207}, "sites": [["U", "4d", 0.0073, 0.0275, 0.25], ["V", "4c", 0.0994, 0.25, 0], ["O", "4c", 0.499, 0.25, 0], ["O", "4d", 0.007, 0.7155, 0.25], ["O", "4d", 0.496, 0.5274, 0.25], ["O", "8e", 0.0206, 0.6032, 0.5416]]}}, "values": {"formation_energy_eV_per_atom": -2.909, "energy_above_hull_meV_per_atom": 0, "band_gap_eV": 1.07, "gap_is_direct": true, "least_direct_gap_eV": 1.07, "density_g_per_cm3": 6.63, "volume_Å3_per_atom": 13.19, "magnetic_order": "antiferromagnetic", "kind_of_order_is_decided_in_this_method": true, "net_moment_μB_per_formula_unit": 0.0, "band_gap_with_spin_orbit_eV": 0.95, "dimensions_of_bonding": 3, "is_polar": false, "nearest_neighbours_Å": {"V–O": 1.58, "U–O": 2.07}, "neighbours": {"U": "7 O at 2.07 to 2.37 Å [UO₇ pentagonal bipyramid]", "V": "5 O (1 at 1.58, 2 at 1.88 and 2 at 1.89 Å) [VO₅ square pyramid]", "O1": "1 V at 1.58 Å", "O2": "2 V at 1.89 Å (146° apart) and 1 U at 2.37 Å", "O3": "2 U at 2.07 Å (180° apart)", "O4": "1 V at 1.88 Å and 2 U at 2.20 and 2.31 Å"}, "shortest_distances_of_other_pairs_Å": {"U–V": 3.35, "V–V": 3.6, "U–U": 3.66}, "lowest_mixture_of_other_formulas": [{"formula": "UV3O10", "space_group": "Fddd", "share_of_atoms": 0.667, "formation_energy_eV_per_atom": -2.603, "structure_is_from": "the Materials Project"}, {"formula": "U2O5", "space_group": "C2/c", "share_of_atoms": 0.333, "formation_energy_eV_per_atom": -3.477, "structure_is_by_analogy": true}], "energy_above_that_mixture_meV_per_atom": -15}, "measured": ["Measured at an unlisted temperature: a = 4.123 Å, b = 12.364 Å and c = 7.207 Å (Dickens et al., Journal of Materials Chemistry 2, 161, 1992; COD 7222955). The relaxed volume is 0.6% larger. In the measured cell, the relaxed fractional coordinates put every atom within 0.16 Å of its measured place.", "Measured: density 6.71 g/cm³ (single crystal, X-ray diffraction).", "Measured: volume 13.12 Å³/atom (diffraction).", "Measured: volume 13.01 Å³/atom (diffraction)."], "notes_on_the_results": {"notes": ["DFT reaches this structure both by itself and after a learned potential has taken the relaxation's first steps. No distortion of lower symmetry was looked for, except any that an order of spins or orbitals brings, so the crystal may be unstable against one.", "Through its 7 O, U shares edges with 2 U and 2 V, and corners with 2 U and 2 V. Through its 5 O, V shares edges with 2 U, and corners with 2 U and 2 V (V–O–V 146°).", "Another structure of this formula, one from our own calculations in space group Pma2, lies 1 meV per atom above the crystal, which counts as a tie, and has nearly the same volume.", "The relaxed crystal is itself among the listed phases, one from the Materials Project, and the Materials Project or the COD lists a sample in its space group.", "Occupations of the f and d shells' natural orbitals, out of 1 for each spin, with U = 1 eV on uranium and 1 eV on V: U, majority 0.99, 0.29, 0.17, 0.15, 0.11, 0.08, 0.05 and minority 0.20, 0.13, 0.12, 0.11, 0.08, 0.05, 0.02; V, 0.39, 0.34, 0.33, 0.32, 0.20 in both spins. These 5f orbitals are found without spin–orbit coupling, which would mix them, so the real states are combinations of them.", "The electrons with a U may settle in several states, and this is the lowest that a search found in this cell.", "Its band edges weren't searched for again with spin–orbit coupling, so its gap with that may be too wide."]}, "run_times": {"relaxation_and_ground_state": ["The learned potential PET-OMat, first guess at the structure, which DFT may not use (28 atoms): 13 s on 4 vCPUs (AMD EPYC).", "r²SCAN+U single point, 5 runs (28 atoms): from 53 s (60 k-points, light settings) to 99 s (24 k-points, spin-polarised) on 4 vCPUs (AMD EPYC), summing to 6.6 min.", "r²SCAN+U single point, 24 runs (spin-polarised): from 26 s (56 atoms, 8 k-points, light settings) to 12 min (56 atoms, 75 k-points) on 16 vCPUs (AMD EPYC), summing to 59 min.", "r²SCAN+U search for the lowest filling of the orbitals, 3 runs (spin-polarised, light settings): from 29 s (28 atoms, 6 k-points) to 59 s (56 atoms, 4 k-points) on 4 vCPUs (AMD EPYC), summing to 2.3 min.", "r²SCAN+U relaxation, 5 runs (spin-polarised): from 2.0 min to 8.2 min (both of those: 56 atoms, 18 k-points, 3 steps) on 16 vCPUs (AMD EPYC), summing to 24 min.", "r²SCAN+U single point with band energies, 3 runs (56 atoms, spin-polarised): from 61 s (8 k-points, bands at 13 k-points) to 6.7 min (75 k-points, bands at 60 k-points) on 16 vCPUs (AMD EPYC), summing to 10 min.", "r²SCAN+U+SOC single point with band energies (56 atoms, 8 k-points, bands at 13 k-points): 10 min on 32 vCPUs (AMD EPYC).", "Together these used 31 vCPU-hours."]}}